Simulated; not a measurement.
{"formula": "FeIr5", "space_group": "Cmmm", "property": "electric field gradients and quadrupole couplings", "method": {"name": "r²SCAN", "program": "dft", "known_error": "These runs use the DFT code's usual PAW data, as the ground state did."}, "notes": ["The gradients are for atoms at rest. Vzz is the tensor's principal value of largest size. A coupling is the size of eQVzz/h, for the isotope's tabulated quadrupole moment Q (Stone, IAEA, INDC(NDS)-0833, 2021). A site's number counts its element's sites in the structure's order.", "Spin–orbit coupling is left out, which can move the gradients at and beside Ir. In our tests it moved some heavy elements' by next to nothing, and Bi's in Bi₂Se₃ by over half.", "The gradients are those of the magnetic state, whose order, uneven filling of the orbitals or slight distortion can give a site a gradient or an asymmetry that the structure's symmetry forbids. Where it makes a site's atoms differ, the largest is given. An NQR line leaves out the hyperfine field of that order, which would split it.", "The remaining notes are on the crystal's structure and ground state.", "r²SCAN puts the magnetic metals Cr, Fe and Co too low in energy beside many of their compounds, so one that has been made can seem unstable, most of all where that element is among its competing phases.", "r²SCAN can give a metal moments that are too large, or that the real one lacks, and can choose the wrong order."], "caution": "Some of these results are doubtful; see the notes after them.", "structure": {"cell": {"a": 3.819, "b": 11.482, "c": 3.809}, "sites": [["Fe", "2a", 0, 0, 0], ["Ir", "2c", 0.5, 0, 0.5], ["Ir", "4i", 0, 0.3333, 0], ["Ir", "4j", 0, 0.1655, 0.5]], "relaxed_in": "r²SCAN", "starting_structure": "a calculated one from the Alexandria database"}, "values": {"sites": {"Fe": {"Vzz_1e21_V_per_m2": 0.27, "asymmetry": 0.63}, "Ir1": {"Vzz_1e21_V_per_m2": -6.61, "asymmetry": 0.0, "Vzz_axis": "along b", "isotope": "191Ir", "quadrupole_coupling_size_MHz": 130, "highest_NQR_line_MHz": 65.2}, "Ir2": {"Vzz_1e21_V_per_m2": -2.68, "asymmetry": 0.13, "Vzz_axis": "along c", "isotope": "191Ir", "quadrupole_coupling_size_MHz": 52.9, "highest_NQR_line_MHz": 26.5}, "Ir3": {"Vzz_1e21_V_per_m2": -2.91, "asymmetry": 0.42, "Vzz_axis": "along a", "isotope": "191Ir", "quadrupole_coupling_size_MHz": 57.3, "highest_NQR_line_MHz": 29.5}}}, "ground_state": {"method": "r²SCAN", "program": "dft", "energy_above_hull_meV_per_atom": 22, "magnetic_order": "antiferromagnetic"}, "notes_on_the_results": {"notes": ["At Ir2, a coarser mesh of k-points changes the gradient by 6%.", "At Ir3, a coarser mesh of k-points changes the gradient by 8%.", "By Löwdin's projections in the DFT code, Ir1's d orbitals hold 7.93 electrons, and dxy + dx²−y² − (dxz + dyz)/2 − dz² is +0.09, with z along the axis of Vzz; Ir2's d orbitals hold 7.88 electrons, and dxy + dx²−y² − (dxz + dyz)/2 − dz² is +0.04, with z along the axis of Vzz; Ir3's d orbitals hold 7.92 electrons, and dxy + dx²−y² − (dxz + dyz)/2 − dz² is +0.05, with z along the axis of Vzz. These counts move charge from anions to cations, so they compare only between sites with like neighbours, and to about 0.03 electron. A positive imbalance makes Vzz more positive, but uneven p orbitals, which aren't counted, often outweigh it.", "The gradient at Ir1, Ir2 and Ir3 is less sure than the known error says.", "At Fe, a coarser mesh of k-points may change the gradient by up to a quarter, or by 0.04 × 10²¹ V/m² where it is small."]}, "run_times": {"this_property": ["r²SCAN single point with electric field gradients (12 atoms, 1,152 k-points, spin-polarised): 61 s on 16 vCPUs (Intel Xeon).", "r²SCAN single point with electric field gradients on a coarser k-mesh as a check (12 atoms, 540 k-points, spin-polarised): 2.1 min on 4 vCPUs (Intel Xeon).", "r²SCAN single point (12 atoms, 540 k-points, spin-polarised): 29 s on 16 vCPUs (AMD EPYC).", "Together these used 32 vCPU-minutes."]}}